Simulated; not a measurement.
{"material": "amorphous SiO₂/largely crystalline HfO₂ with an oxide layer of 75% Lu and 25% Sc", "family": "dipole layers between amorphous silica and largely crystalline hafnia", "design": {"dopant": "Sc", "codopant": "Lu", "share": 75}, "added_cations_1e14_per_cm2": {"Lu": 5.44, "Sc": 1.81}, "method": "Learned potentials made this structure. NEP89 quenched the two films, and PET-MAD relaxed them, and then, with every mass set to 25 u, melted the middle of the stack at 5000 K, held it at 3200 K for 4.5 ps, cooled it to 1400 K in 9 ps and then to 100 K, and relaxed it. r²SCAN at 500 eV (PAW, Γ point, dipole correction) then relaxed it for up to 12 steps, towards 0.12 eV/Å. Atoms tagged 0 stayed where the potentials put them, and those tagged 2 moved as one body. The undoped stacks' and crystalline oxides' values were calculated beforehand in the DFT code, with the same PAW files. A threshold shift is the vacuum step of a blank, which is the same stack with a layer of HfO₂, less this stack's.", "check_against_measurements": "This method missed its check: for six elements, differences between mean shifts were 0.32 V off, where 0.25 was allowed and predicting no change gives 0.44. That supports a large change's direction, and not its size. The other quantities are unchecked. No measured shift was compared for Lu. Measured with Sc alone, in other stacks: −0.05 V for a whole film of its oxide, with fixed charge taken out (Adachi et al., ECS Transactions 11(4), 157, 2007).", "limits": "There is no silicon channel, gate metal or fixed charge, and the layer was put at the interface by hand. The potentials have no explicit long-range electrostatics. PET-MAD's energies favour large dipoles more than r²SCAN's do, so it probably exaggerates differences between layers. The slab's free faces can set its gap. The melt's height is fixed by an assumed volume for each oxide, which the added thickness mostly repeats.", "note": "This is one small glass. Its step scatters from glass to glass by 0.6 to 1.2 V, depending on the layer, so only the mean of many is a prediction. A state's shares are as the DFT code divides it among the atoms, and another division would give other shares.", "zero_of_the_shifts": "The blank only adds HfO₂ to HfO₂, which should shift nothing, yet its vacuum step lies 0.26 ± 0.05 V from that of the stack with no layer, for an unknown cause. So the zero of these shifts is unsure by about that much, and those from the blank were mostly more negative than the measured ones. This layer's mean shift is negative from the blank and positive from the stack with no layer, so the calculation doesn't show which way it moves a threshold.", "threshold_shift_of_all_cells_V": {"mean": -0.256, "standard_error": 0.078, "cells": 124, "mean_from_the_stack_with_no_layer": 0.012}, "r2SCAN": {"vacuum_step_hafnia_less_silica_eV": -1.477, "slab_gap_eV": 4.2, "highest_filled_state_shares": {"O": 0.91, "Si": 0.0, "Hf": 0.03, "Sc": 0.0, "Lu": 0.05}, "lowest_empty_state_shares": {"O": 0.4, "Si": 0.0, "Hf": 0.6, "Sc": 0.0, "Lu": 0.0}, "threshold_shift_V": -0.149, "largest_force_left_eV_per_angstrom": 0.984, "dopants": {"Lu": {"effective_coordination_number": 5.33, "oxygen_bond_angstrom": 2.207, "share_of_its_oxygens_on_Si": 0.4, "share_of_its_oxygens_on_Hf": 0.57}, "Sc": {"effective_coordination_number": 5.45, "oxygen_bond_angstrom": 2.142, "share_of_its_oxygens_on_Si": 0.27, "share_of_its_oxygens_on_Hf": 0.64}}, "Si_O_Si_bridges": 42, "oxygens_on_one_Si": 12, "O_O_bonds": 0}, "structure_from_the_learned_potentials": {"cell_angstrom": [10.5, 10.5, 29.0], "elements": "O Si O O O O O O O O O O O Si Si Si O O Si Si O O O O Si Si O Si Si O Si O Si O O O O Si O Si Si O O O Si O O O O O Si O O O O O O O Si O Si O Si O O Si Si Si Si O O O O Hf O O O Hf O O O Hf O O Hf O O Hf Hf O O Hf O O O O Hf O O O O Hf Hf O Hf O Hf Hf O Hf O O O Hf O O Hf O O Hf O O O Hf Hf O Hf O O O O Hf Hf O O Hf O O O O O Hf O O Sc Sc O Lu O O O O Lu Lu O Lu Lu Lu O O O O O O", "tags": "10011000111011110011001000001110011011000111110101101001111000011100110012112122211122112221111112212122222121121222112122112111221221122111222111111111111111111111", "positions_angstrom": [[5.53, 9.785, 13.391], [8.002, 7.991, 6.179], [7.133, 3.147, 7.55], [7.889, 6.568, 9.608], [1.048, 4.468, 10.055], [8.863, 3.274, 5.642], [6.727, 7.056, 5.792], [1.797, 2.548, 8.629], [9.818, 3.964, 12.906], [7.411, 4.545, 12.346], [1.48, 7.123, 10.467], [3.029, 1.208, 6.715], [9.738, 8.414, 13.52], [8.524, 7.318, 13.18], [8.564, 0.806, 13.823], [3.469, 5.993, 12.669], [7.755, 9.486, 5.517], [6.931, 1.698, 5.293], [5.825, 4.759, 11.96], [2.186, 8.265, 11.413], [6.109, 5.636, 7.925], [7.339, 0.576, 7.654], [8.98, 4.1, 10.272], [2.779, 5.827, 8.531], [5.842, 5.8, 6.338], [6.678, 1.872, 8.42], [9.803, 2.257, 8.098], [6.895, 0.259, 6.095], [4.745, 9.041, 9.701], [9.225, 6.332, 12.043], [1.294, 2.841, 10.153], [10.271, 7.116, 8.31], [10.006, 3.238, 6.779], [2.412, 9.555, 18.634], [2.705, 2.079, 14.041], [5.298, 10.439, 6.097], [5.86, 5.11, 10.386], [6.575, 9.532, 12.184], [10.113, 4.796, 7.225], [2.876, 5.554, 6.931], [8.895, 7.682, 8.969], [7.592, 1.988, 9.768], [3.591, 9.85, 16.075], [5.88, 9.767, 10.698], [8.959, 4.757, 11.774], [7.863, 0.072, 12.44], [8.03, 8.326, 7.764], [3.182, 5.367, 11.186], [1.516, 6.285, 6.346], [2.768, 7.455, 12.736], [10.24, 9.246, 14.902], [4.183, 9.732, 8.263], [8.9, 10.232, 15.012], [0.881, 2.665, 6.13], [4.234, 6.1, 6.207], [9.222, 8.849, 10.017], [1.231, 9.464, 11.762], [3.453, 8.858, 10.604], [2.107, 5.707, 10.012], [3.01, 3.944, 6.738], [10.464, 6.344, 6.886], [6.355, 4.455, 5.523], [4.367, 0.51, 7.301], [1.937, 2.493, 11.549], [10.319, 1.906, 10.388], [6.318, 6.275, 9.365], [2.219, 2.569, 7.049], [7.271, 3.165, 5.937], [9.092, 2.631, 9.566], [5.402, 7.604, 9.39], [9.401, 7.14, 5.88], [5.075, 1.674, 8.203], [2.331, 1.783, 17.699], [9.081, 10.129, 23.279], [4.09, 7.014, 15.889], [7.897, 6.499, 14.436], [5.581, 8.666, 21.885], [0.002, 3.436, 17.315], [2.081, 0.889, 21.699], [2.082, 3.414, 21.887], [7.332, 0.923, 23.655], [7.074, 8.647, 18.287], [3.808, 4.628, 19.609], [0.395, 7.05, 19.943], [7.33, 7.547, 22.175], [3.83, 6.173, 23.646], [6.021, 4.403, 15.01], [3.968, 3.311, 18.06], [2.082, 10.131, 23.28], [3.832, 8.981, 23.706], [9.079, 0.883, 21.696], [5.735, 0.867, 19.571], [7.375, 2.174, 20.064], [0.723, 2.648, 15.574], [1.722, 4.566, 17.933], [7.161, 7.454, 20.08], [4.392, 3.309, 14.381], [3.832, 0.923, 23.65], [2.082, 8.664, 21.888], [7.278, 4.956, 19.726], [5.582, 6.14, 21.694], [2.185, 5.948, 19.503], [3.831, 2.298, 22.18], [9.081, 3.409, 21.89], [5.581, 4.882, 23.276], [7.328, 3.733, 23.705], [3.83, 7.55, 22.177], [2.299, 1.08, 15.693], [7.33, 8.981, 23.702], [5.354, 10.233, 15.299], [3.814, 1.785, 19.935], [0.332, 3.73, 23.705], [9.165, 2.035, 17.888], [5.582, 10.132, 23.279], [9.083, 8.66, 21.887], [0.328, 6.171, 23.655], [9.184, 1.05, 19.592], [3.784, 7.187, 19.983], [9.085, 6.133, 21.694], [1.965, 0.777, 19.475], [2.076, 6.138, 21.696], [3.832, 3.732, 23.705], [9.675, 4.593, 18.831], [8.926, 6.194, 19.607], [0.331, 7.544, 22.18], [3.549, 3.923, 16.196], [5.515, 5.917, 19.531], [2.204, 7.072, 17.806], [0.332, 8.98, 23.707], [7.331, 6.174, 23.646], [5.198, 9.678, 18.716], [2.081, 4.882, 23.278], [7.33, 2.296, 22.181], [4.759, 1.606, 15.419], [0.436, 2.108, 20.063], [0.332, 2.295, 22.179], [5.581, 3.415, 21.885], [7.644, 1.961, 14.382], [5.645, 2.133, 18.045], [9.971, 1.171, 13.085], [5.584, 0.889, 21.698], [9.081, 4.881, 23.279], [0.329, 0.921, 23.651], [7.605, 10.294, 19.264], [3.832, 8.445, 17.696], [0.883, 2.605, 13.294], [0.08, 8.204, 16.057], [6.034, 6.348, 15.915], [0.072, 10.218, 19.166], [6.539, 8.997, 16.327], [5.6, 4.7, 17.775], [8.858, 4.211, 16.442], [7.452, 3.518, 18.183], [9.942, 10.25, 11.318], [8.85, 7.625, 18.153], [8.056, 4.047, 14.513], [2.489, 5.75, 16.01], [0.477, 8.431, 18.112], [2.958, 5.038, 13.893], [5.116, 6.044, 12.73], [5.671, 7.194, 17.972], [1.012, 10.292, 14.931], [7.313, 8.095, 12.368], [5.065, 3.451, 12.475]]}, "structure_after_r2SCAN": {"cell_angstrom": [10.5, 10.5, 29.0], "elements": "O Si O O O O O O O O O O O Si Si Si O O Si Si O O O O Si Si O Si Si O Si O Si O O O O Si O Si Si O O O Si O O O O O Si O O O O O O O Si O Si O Si O O Si Si Si Si O O O O Hf O O O Hf O O O Hf O O Hf O O Hf Hf O O Hf O O O O Hf O O O O Hf Hf O Hf O Hf Hf O Hf O O O Hf O O Hf O O Hf O O O Hf Hf O Hf O O O O Hf Hf O O Hf O O O O O Hf O O Sc Sc O Lu O O O O Lu Lu O Lu Lu Lu O O O O O O", "tags": "10011000111011110011001000001110011011000111110101101001111000011100110012112122211122112221111112212122222121121222112122112111221221122111222111111111111111111111", "positions_angstrom": [[5.564, 9.62, 13.172], [8.002, 7.991, 6.179], [7.133, 3.147, 7.55], [7.898, 6.55, 9.57], [1.032, 4.476, 10.046], [8.863, 3.274, 5.642], [6.727, 7.056, 5.792], [1.797, 2.548, 8.629], [9.92, 4.047, 12.777], [7.455, 4.57, 12.31], [1.511, 7.11, 10.47], [3.029, 1.208, 6.715], [9.567, 8.533, 13.262], [8.473, 7.347, 12.864], [8.551, 0.989, 13.549], [3.376, 5.785, 12.651], [7.755, 9.486, 5.517], [6.931, 1.698, 5.293], [5.863, 4.676, 11.963], [2.267, 8.182, 11.451], [6.109, 5.636, 7.925], [7.339, 0.576, 7.654], [8.96, 4.098, 10.183], [2.779, 5.827, 8.531], [5.842, 5.8, 6.338], [6.678, 1.872, 8.42], [9.803, 2.257, 8.098], [6.895, 0.259, 6.095], [4.755, 9.046, 9.661], [9.266, 6.356, 11.831], [1.301, 2.852, 10.146], [10.271, 7.116, 8.31], [10.006, 3.238, 6.779], [2.083, 9.088, 17.977], [2.728, 1.688, 14.055], [5.298, 10.439, 6.097], [5.833, 5.2, 10.441], [6.619, 9.594, 11.952], [10.113, 4.796, 7.225], [2.876, 5.554, 6.931], [8.895, 7.682, 8.969], [7.591, 1.975, 9.764], [3.638, 9.664, 15.659], [5.891, 9.884, 10.516], [8.985, 4.762, 11.671], [7.831, 0.202, 12.224], [8.03, 8.326, 7.764], [3.236, 5.316, 11.103], [1.516, 6.285, 6.346], [2.766, 7.285, 12.751], [9.787, 9.26, 14.746], [4.183, 9.732, 8.263], [8.528, 10.346, 14.746], [0.881, 2.665, 6.13], [4.234, 6.1, 6.207], [9.257, 8.834, 10.018], [1.354, 9.406, 11.832], [3.548, 8.767, 10.657], [2.109, 5.692, 9.995], [3.01, 3.944, 6.738], [10.464, 6.344, 6.886], [6.355, 4.455, 5.523], [4.367, 0.51, 7.301], [2.013, 2.509, 11.506], [10.347, 1.93, 10.378], [6.323, 6.292, 9.356], [2.219, 2.569, 7.049], [7.271, 3.165, 5.937], [9.09, 2.608, 9.553], [5.44, 7.633, 9.326], [9.401, 7.14, 5.88], [5.075, 1.674, 8.203], [1.706, 1.296, 17.348], [8.757, 9.576, 22.861], [3.641, 6.586, 15.65], [7.871, 6.513, 14.117], [5.257, 8.113, 21.468], [-0.135, 3.006, 17.214], [1.757, 0.336, 21.281], [1.758, 2.861, 21.469], [7.008, 0.37, 23.237], [6.833, 7.931, 17.903], [3.48, 4.097, 19.534], [0.084, 6.688, 19.656], [7.006, 6.994, 21.757], [3.506, 5.62, 23.228], [6.108, 4.236, 14.975], [3.546, 2.724, 17.99], [1.758, 9.578, 22.862], [3.508, 8.428, 23.288], [8.755, 0.33, 21.278], [5.427, 0.163, 19.133], [7.016, 1.551, 19.609], [0.569, 3.277, 15.319], [1.811, 3.854, 17.692], [6.866, 6.817, 19.684], [4.594, 2.93, 14.297], [3.508, 0.37, 23.232], [1.758, 8.111, 21.47], [7.168, 4.299, 19.167], [5.258, 5.587, 21.276], [1.777, 5.307, 19.179], [3.507, 1.745, 21.762], [8.757, 2.856, 21.472], [5.257, 4.33, 22.858], [7.004, 3.18, 23.287], [3.506, 6.996, 21.759], [2.223, 0.494, 15.516], [7.006, 8.428, 23.284], [5.48, 9.952, 15.077], [3.463, 1.168, 19.526], [0.009, 3.177, 23.287], [8.941, 1.547, 17.499], [5.258, 9.579, 22.861], [8.759, 8.107, 21.469], [0.005, 5.618, 23.237], [8.836, 0.482, 19.169], [3.495, 6.66, 19.441], [8.761, 5.58, 21.276], [1.58, 0.158, 19.106], [1.752, 5.584, 21.278], [3.508, 3.18, 23.287], [10.231, 4.243, 18.889], [8.735, 5.528, 19.185], [0.007, 6.991, 21.762], [3.551, 3.269, 15.975], [5.26, 5.301, 19.159], [1.703, 6.406, 17.434], [0.008, 8.427, 23.289], [7.007, 5.621, 23.229], [4.937, 8.933, 18.322], [1.757, 4.328, 22.86], [7.006, 1.743, 21.763], [5.58, 1.375, 14.941], [0.105, 1.571, 19.618], [0.008, 1.742, 21.761], [5.257, 2.862, 21.467], [7.917, 2.321, 14.062], [5.202, 1.309, 17.584], [10.066, 1.176, 12.993], [5.26, 0.336, 21.28], [8.757, 4.328, 22.861], [0.005, 0.368, 23.233], [7.324, 9.702, 18.709], [3.498, 7.678, 17.443], [1.018, 2.718, 13.27], [-0.688, 8.197, 15.893], [5.675, 6.321, 15.167], [-0.231, 9.598, 19.018], [6.43, 8.378, 15.903], [5.199, 3.87, 17.774], [8.631, 4.004, 16.69], [6.988, 2.811, 17.617], [10.08, 10.207, 11.307], [8.602, 6.943, 17.791], [8.316, 4.278, 14.551], [2.213, 4.946, 15.772], [0.152, 7.904, 17.781], [2.765, 4.655, 13.648], [5.046, 5.849, 12.903], [5.494, 6.447, 17.461], [0.664, 10.128, 14.854], [7.29, 8.114, 12.035], [5.127, 3.326, 12.361]]}, "run_times": ["melt and quench of 2 cells with the learned potential PET-MAD, 64 runs (164 atoms): 2,024 to 5,140 s each on 4 vCPUs (AMD EPYC, Intel Xeon).", "r²SCAN relaxation, 128 runs (164 atoms): 130 to 1,020 s each on 16 vCPUs (AMD EPYC, Intel Xeon).", "HSE06 single point, 4 runs (164 atoms): 425 to 596 s each on 16 vCPUs (AMD EPYC)."]}